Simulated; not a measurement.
{"formula": "Rb8Fe2O7", "space_group": "P2_1/c", "property": "band gap", "method": {"name": "HSE06, without phonons or spin–orbit coupling", "program": "dft", "known_error": "In our tests on 44 magnetic insulators of 3d metals, HSE06 missed the measured gap, mostly an edge of absorption, by 0.7 eV on average, and was usually too wide."}, "notes": ["Whether the gap is direct is judged in the zone of the magnetic cell, which is twice as large as the crystal's primitive cell and folds its bands.", "Excitations within a partly filled d shell can absorb light far below this gap.", "The remaining notes are on the crystal's structure and ground state.", "r²SCAN+U can choose the wrong magnetic order, or give one to a crystal that really has none."], "values": {"band_gap_eV": 2.9, "gap_type": "direct", "least_direct_gap_eV": 2.9, "sizes_of_the_largest_moments_within_atomic_spheres_μB": {"Fe": 3.74, "O": 0.19}}, "structure": {"cell": {"a": 6.975, "b": 17.394, "c": 6.916, "beta": 118.98}, "sites": [["Rb", "4e", 0.2188, 0.1904, 0.4533], ["Rb", "4e", 0.2293, 0.5046, 0.9601], ["Rb", "4e", 0.235, 0.7109, 0.9507], ["Rb", "4e", 0.3623, 0.0806, 0.0051], ["Fe", "4e", 0.142, 0.5965, 0.5012], ["O", "2a", 0, 0, 0], ["O", "4e", 0.0425, 0.1763, 0.9956], ["O", "4e", 0.1651, 0.6042, 0.2398], ["O", "4e", 0.4197, 0.5997, 0.7586]], "relaxed_in": "r²SCAN+U (U = 2.5 eV on Fe)", "starting_structure": "a calculated one from the Materials Project"}, "ground_state": {"method": "r²SCAN+U", "program": "dft", "energy_above_hull_meV_per_atom": 0, "band_gap_eV": 2.05, "magnetic_order": "antiferromagnetic"}, "run_times": {"this_property": ["HSE06 single point with band energies (68 atoms, 4 k-points, bands at 1 k-point, spin-polarised): 4.2 min on 32 vCPUs (AMD EPYC)."]}}